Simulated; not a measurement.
{"property": "binding energies and charge levels of a defect pair", "host": "β-Ga₂O₃", "formula": "Ga2O3", "space_group": "C2/m", "defect": "Al on a site of Ga next to Cl on a site of O", "symbol": "Al_Ga–Cl_O", "method": "The defects' values and the gaps are calculated by DFT, and not measured. The main ones are the hybrid HSE06's, with PBE0's and r²SCAN's beside them where those were obtained. The program is the DFT code, a plane-wave PAW code, at 420 eV, with one mean-value k-point in each supercell. In every functional the cell is held at r²SCAN's lattice, and the host's sites and the distances between them are r²SCAN's. At each charge r²SCAN relaxed many starts in the small cell (sites, bonds made or broken, spins and random moves), and the best of those in the main cell. HSE06 then relaxed the best few at the charges that might be stable, with further starts where a carrier might settle on one atom. PBE0, whose gap is wider, relaxed HSE06's lowest states again. Charged cells have Kumagai and Oba's correction (Phys. Rev. B 89, 195205), by our own code, with the static permittivity. Band edges are the perfect crystal's in the same functional, a hybrid's from a coarse mesh plus r²SCAN's change to a fine one, and they aren't shifted to the measured gap. As a check of the size, r²SCAN's lowest structures were relaxed again in the large cell. There is no spin–orbit coupling, dispersion term or vibrational energy. Each run's spin is collinear and fixed. Open shells with no net spin were tried only on dangling bonds in a covalent crystal, or where some moments had turned over by themselves. Holes on separate anions were mostly tried only with parallel spins, so their net spin is undecided.", "known_error": "Against 60 measured levels of pairs, most of them in Si and none a deep one in an oxide, this method's HSE06 missed by 0.09 eV on average and by at most 0.42, so close levels or spins may be in the wrong order, and 14 of the 60 came out metastable or at or beyond a band's edge. Against 18 measured binding energies HSE06 missed by 0.21 eV on average and by at most 0.74, nearly always binding too strongly. Other functionals' values weren't checked against measurements. Levels in wide-gap oxides and nitrides are probably less sure, since they move with the share of exact exchange. The large cell moved about 95% of r²SCAN's levels and bindings by 0.09 eV or less, though it tends to move a layered host's further. Searching 61 defects again, with three times the random moves, found a lower state in HSE06 for 5 of them, by 0.2 to 0.5 eV, and at 7 of 183 stable charges.", "definitions": "The two parts are nearest neighbours of their kinds of site, and an interstitial lies beside its partner or on an atom beside it. A binding energy is the separate parts' energy less the pair's, so it's positive where they attract. At a fixed charge the parts share it in the cheapest way that their counted states allow, which may leave a hole (h⁺) or an electron (e⁻) to the crystal. At a given Fermi level each has its own stable charge, and electrons come and go at that level. A neutral defect is the lowest of its neutral state and its charged ones with their carriers given to the crystal, at the band's edge or self-trapped. Each charge has the lowest sites, shape and spin that were found for it, so a level may join states on unlike sites. Levels are thermodynamic. Stable charges, structures and unlabelled values are HSE06's. A level at or just beyond an edge is of a localised state, and may lie inside the real gap, above all where HSE06's is too narrow. Another functional's values are for the same charges, from its own valence band, and may lie outside its own gap. They're left out where no such state was obtained in it, or its lowest isn't counted. A state isn't counted if a carrier has over 30% of its weight spread on the far half of the atoms, so shallow, hydrogen-like levels are missing, and such a donor or acceptor shows as charged across the gap. Nor is one in which the host breaks down at an extreme charge, by joining its anions with more holes than the parts bring or by further atoms leaving their sites, though most that have a milder charge's shape do count, as do most pairs with v_O at +2. Such states weren't searched in full. A state's energy is its cell's less the perfect cell's, with its electrons exchanged at the valence band's top and no reservoir for its atoms. Its nearest atoms are in Å from its middle. An atom's moment is the spin in its share of the cell, which can be a neighbour's dangling bond's. A small v is a vacancy.", "band_gap_eV": {"HSE06": 4.18, "PBE0": 4.9, "r2SCAN": 3.03}, "binding_energies": {"at_fixed_charge": [{"reaction": "Al_Ga(0) + Cl_O(+1) → Al_Ga–Cl_O(+1)", "binding_eV": {"HSE06": -0.05, "PBE0": -0.05, "r2SCAN": -0.06, "r2SCAN_in_the_large_cell": -0.06}}], "by_fermi_level_in_HSE06": [{"fermi_level": "the host's own trapped hole's", "reaction": "Al_Ga(0) + Cl_O(+1) → Al_Ga–Cl_O(+1)", "binding_eV": {"HSE06": -0.05}}, {"fermi_level": "mid-gap", "reaction": "Al_Ga(0) + Cl_O(+1) → Al_Ga–Cl_O(+1)", "binding_eV": {"HSE06": -0.05}}, {"fermi_level": "the conduction band's bottom", "reaction": "Al_Ga(0) + Cl_O(+1) → Al_Ga–Cl_O(+1)", "binding_eV": {"HSE06": -0.05}}], "between_neutral_defects_in_HSE06": {"binding_eV": {"HSE06": -0.05}, "with_their_carriers_in_the_crystal": ["Al_Ga–Cl_O(+1)", "Cl_O(+1)"]}, "further_apart_in_r2SCAN": {"charge": 1, "about": "Some pairings beyond nearest neighbours, on the nearest pair's kinds of site, each relaxed once at its spin, with no search. A negative energy means that it's bound more strongly.", "pairings": [{"sites_apart_Å": 3.53, "energy_above_the_nearest_pair_eV": {"r2SCAN": -0.02}}, {"sites_apart_Å": 3.65, "energy_above_the_nearest_pair_eV": {"r2SCAN": -0.04}}, {"sites_apart_Å": 4.4, "energy_above_the_nearest_pair_eV": {"r2SCAN": -0.1}}]}}, "stable_charges_in_HSE06": [1], "charge_transition_levels": [], "parts_alone": {"Al_Ga": {"stable_charges_in_HSE06": [0], "charge_transition_levels": []}, "Cl_O": {"stable_charges_in_HSE06": [1], "charge_transition_levels": []}}, "states": [{"method": "HSE06", "charge": 1, "stable_for_fermi_levels_eV": [0.0, 4.18], "net_spin_μB": 0, "structure": "One Al lies on a 6-fold site of Ga, with 5 O at 1.84 to 2.01 Å and 1 Cl at 2.37 Å. One Cl lies 0.34 Å from a 3-fold site of O, with 2 Ga at 2.28 to 2.39 Å, 1 Al at 2.37 Å and 5 O at 2.82 to 2.88 Å. Those two atoms are 2.37 Å apart.", "energy_eV": {"HSE06": 2726.941}, "of_which_Kumagai_Oba_correction_eV": 0.178, "nearest_atoms": ["Al -0.34 0.83 0.78", "Cl 0.34 -0.83 -0.78", "O -0.47 2.17 2.03", "O -2.12 0.67 0.27", "O 0.01 2.15 -0.51", "O 1.54 0.70 1.26", "O -0.46 -0.80 1.94", "Ga -0.59 -0.86 -2.85", "Ga -0.34 -2.53 0.76"], "next_state_found": {"method": "HSE06", "higher_by_eV": {"HSE06": 0.22}, "net_spin_μB": 0, "structure": "One Al lies 0.51 Å from a 4-fold site of Ga, with 3 O at 1.72 to 1.74 Å and 1 Cl at 2.22 Å. One Cl lies 0.37 Å from a 3-fold site of O, with 1 Al at 2.22 Å, 2 Ga at 2.40 Å and 9 O at 2.85 to 3.09 Å. Those two atoms are 2.22 Å apart."}}], "search": {"charges_tried": [-1, 0, 1, 2, 3, 4, 5], "r2SCAN_relaxations_in_the_small_cell": 433, "r2SCAN_relaxations_in_the_main_cell": 22, "HSE06_relaxations": 11}, "host_crystal": {"lattice": "relaxed in r²SCAN", "primitive_cell_Å": ["0.0000 3.0389 0.0000", "-1.3883 0.0000 5.6397", "6.1273 -1.5195 0.0024"], "atoms_Å": ["Ga 0.7000 0.0000 1.6630", "Ga 4.0390 1.5195 3.9792", "Ga 3.9246 0.0000 1.0480", "Ga 0.8144 1.5195 4.5941", "O 1.1667 0.0000 3.4363", "O 3.5723 1.5195 2.2059", "O 2.0360 0.0000 0.3591", "O 2.7030 1.5195 5.2830", "O 5.0319 0.0000 4.2674", "O -0.2929 1.5195 1.3748"], "static_permittivity_in_r2SCAN_xx_yy_zz": [10.2, 10.4, 12.2], "supercells": {"small": {"atoms": 80, "nearest_image_Å": 9.5}, "main": {"atoms": 170, "nearest_image_Å": 12.6, "matrix": [[-2, -2, -1], [-4, 1, 0], [1, -1, -2]], "k_point": [0.23, -0.188, -0.083]}, "large": {"atoms": 340, "nearest_image_Å": 16.3}}}, "notes_on_the_results": {"notes_with_values_in_HSE06_unless_they_name_another_method": ["In HSE06 the host traps a hole by itself, 0.24 eV from the band's edge, so a further one that a defect holds no more than 0.05 eV deeper isn't counted."]}, "run_times": ["search of many r²SCAN relaxations, four at a time, in the small cell, 10 runs (80 atoms): 776 to 2,400 s each on 16 vCPUs (AMD EPYC).", "r²SCAN relaxation, in the main cell, 26 runs: 52 to 491 s each on 8 vCPUs (AMD EPYC).", "HSE06 band edges, in the primitive cell (10 atoms): 16 s on 32 vCPUs (AMD EPYC).", "r²SCAN band edges, in the primitive cell, 2 runs (10 atoms): 4 to 44 s each on 32 vCPUs (AMD EPYC).", "HSE06 relaxation, in the main cell, 12 runs: 7 to 22 s each on one H100.", "r²SCAN relaxation, in the large cell: 58 s on 32 vCPUs (AMD EPYC).", "r²SCAN relaxation, in the large cell, 2 runs: 6 to 7 s each on one H100.", "PBE0 relaxation, in the main cell, 3 runs: 6 to 7 s each on one H100.", "PBE0 band edges, in the primitive cell (10 atoms): 13 s on 32 vCPUs (AMD EPYC)."]}